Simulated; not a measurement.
{"material": "amorphous SiO₂/largely crystalline HfO₂ with an oxide layer of 75% Sc and 25% Ag", "family": "dipole layers between amorphous silica and largely crystalline hafnia", "design": {"dopant": "Sc", "codopant": "Ag", "share": 25}, "added_cations_1e14_per_cm2": {"Ag": 1.81, "Sc": 5.44}, "method": "Learned potentials made this structure. NEP89 quenched the two films, and PET-MAD relaxed them, and then, with every mass set to 25 u, melted the middle of the stack at 5000 K, held it at 3200 K for 4.5 ps, cooled it to 1400 K in 9 ps and then to 100 K, and relaxed it. r²SCAN at 500 eV (PAW, Γ point, dipole correction) then relaxed it for up to 12 steps, towards 0.12 eV/Å. Atoms tagged 0 stayed where the potentials put them, and those tagged 2 moved as one body. The undoped stacks' and crystalline oxides' values were calculated beforehand in the DFT code, with the same PAW files. A threshold shift is the vacuum step of a blank, which is the same stack with a layer of HfO₂, less this stack's.", "check_against_measurements": "This method missed its check: for six elements, differences between mean shifts were 0.32 V off, where 0.25 was allowed and predicting no change gives 0.44. That supports a large change's direction, and not its size. The other quantities are unchecked. No measured shift was compared for Ag. Measured with Sc alone, in other stacks: −0.05 V for a whole film of its oxide, with fixed charge taken out (Adachi et al., ECS Transactions 11(4), 157, 2007).", "limits": "There is no silicon channel, gate metal or fixed charge, and the layer was put at the interface by hand. The potentials have no explicit long-range electrostatics. PET-MAD's energies favour large dipoles more than r²SCAN's do, so it probably exaggerates differences between layers. The slab's free faces can set its gap. The melt's height is fixed by an assumed volume for each oxide, which the added thickness mostly repeats.", "note": "This is one small glass. Its step scatters from glass to glass by 0.6 to 1.2 V, depending on the layer, so only the mean of many is a prediction. A state's shares are as the DFT code divides it among the atoms, and another division would give other shares.", "zero_of_the_shifts": "The blank only adds HfO₂ to HfO₂, which should shift nothing, yet its vacuum step lies 0.26 ± 0.05 V from that of the stack with no layer, for an unknown cause. So the zero of these shifts is unsure by about that much, and those from the blank were mostly more negative than the measured ones.", "threshold_shift_of_all_cells_V": {"mean": -0.388, "standard_error": 0.074, "cells": 125, "mean_from_the_stack_with_no_layer": -0.122}, "r2SCAN": {"vacuum_step_hafnia_less_silica_eV": -0.156, "slab_gap_eV": 3.238, "highest_filled_state_shares": {"Si": 0.0, "O": 0.51, "Hf": 0.03, "Sc": 0.0, "Ag": 0.45}, "lowest_empty_state_shares": {"Si": 0.13, "O": 0.52, "Hf": 0.0, "Sc": 0.03, "Ag": 0.32}, "threshold_shift_V": -1.236, "largest_force_left_eV_per_angstrom": 0.119, "dopants": {"Ag": {"effective_coordination_number": 3.53, "oxygen_bond_angstrom": 2.332, "share_of_its_oxygens_on_Si": 0.57, "share_of_its_oxygens_on_Hf": 0.43}, "Sc": {"effective_coordination_number": 4.27, "oxygen_bond_angstrom": 2.049, "share_of_its_oxygens_on_Si": 0.46, "share_of_its_oxygens_on_Hf": 0.62}}, "Si_O_Si_bridges": 42, "oxygens_on_one_Si": 12, "O_O_bonds": 0}, "structure_from_the_learned_potentials": {"cell_angstrom": [10.5, 10.5, 29.0], "elements": "Si O O O O O O O O O Si Si O Si O O O O O Si O O Si Si Si O O Si O O O O O Si Si Si Si O O O Si O Si O O Si O Si O O O O O O O Si Si O O Si O Si Si O O Si O O O O O Si Hf Hf O Hf Hf O O O Hf O Hf O O O O O O O O O O O Hf Hf O O O O O O O O O O O Hf O O O Hf O Hf Hf O Hf O O Hf O Hf Hf O O Hf O O Hf O O Hf Hf O Hf O O O Hf O Hf O O Hf O O Sc Sc O O O O Sc O Ag Sc O O Ag O Sc Sc", "tags": "010010000000111110100001100110100011110101010110101010110010011000011110111212122212222222211122112221121221121212111212122211122111212111121221111111111111111111", "positions_angstrom": [[1.001, 0.464, 6.467], [0.789, 9.402, 10.4], [0.733, 9.462, 5.841], [10.414, 1.648, 6.126], [2.934, 8.705, 11.881], [9.079, 9.995, 8.805], [3.467, 5.588, 7.68], [7.79, 6.24, 5.479], [2.524, 7.428, 5.854], [0.857, 7.606, 7.792], [3.625, 1.691, 6.931], [9.263, 5.832, 6.062], [1.776, 3.788, 15.477], [4.369, 9.454, 11.842], [6.113, 4.888, 11.9], [9.349, 1.382, 12.56], [7.669, 6.915, 11.561], [1.061, 4.887, 8.029], [0.991, 9.987, 13.141], [0.24, 6.236, 8.422], [2.949, 3.075, 7.418], [9.174, 3.035, 8.159], [0.988, 7.881, 6.19], [6.819, 5.826, 10.754], [1.912, 3.837, 11.396], [4.939, 6.402, 5.531], [7.831, 2.153, 6.101], [9.709, 2.169, 11.23], [0.139, 6.291, 10.028], [4.55, 7.909, 7.612], [5.004, 1.847, 10.504], [6.599, 3.22, 8.159], [0.977, 0.293, 8.073], [2.572, 4.368, 8.292], [5.754, 2.845, 15.622], [0.068, 10.419, 9.351], [0.368, 6.155, 11.641], [7.512, 9.324, 10.712], [10.41, 6.859, 5.47], [4.396, 0.286, 12.743], [3.802, 6.824, 6.646], [8.276, 2.601, 10.506], [9.294, 2.764, 6.535], [7.666, 4.898, 9.74], [5.089, 1.95, 6.263], [7.171, 8.409, 11.984], [2.635, 4.032, 9.88], [7.906, 3.385, 9.136], [2.932, 2.99, 12.268], [3.947, 0.714, 8.165], [10.119, 8.571, 15.005], [9.305, 6.053, 7.686], [10.469, 1.277, 10.143], [6.349, 5.993, 7.641], [1.788, 5.376, 11.955], [6.082, 4.998, 13.604], [7.565, 9.588, 9.135], [6.233, 4.165, 5.704], [0.546, 7.648, 12.257], [6.339, 5.727, 6.035], [6.504, 0.295, 8.909], [4.986, 0.602, 9.447], [1.352, 9.009, 11.885], [2.498, 0.951, 6.02], [7.126, 8.416, 8.116], [6.422, 2.822, 6.572], [9.533, 4.225, 5.81], [0.367, 3.347, 11.342], [5.759, 6.774, 9.882], [7.276, 5.878, 14.21], [4.561, 9.772, 10.256], [5.906, 7.376, 8.346], [1.608, 3.333, 19.268], [0.084, 4.35, 16.435], [8.519, 0.279, 15.332], [8.719, 7.098, 23.102], [5.118, 8.384, 19.388], [1.716, 8.352, 21.517], [5.3, 6.409, 18.604], [1.719, 0.377, 21.712], [3.468, 9.764, 22.001], [5.218, 8.352, 21.519], [9.164, 5.95, 19.566], [10.471, 5.948, 23.525], [3.468, 3.141, 23.472], [8.718, 5.625, 21.716], [10.468, 8.388, 23.474], [5.217, 3.102, 21.516], [6.964, 3.14, 23.471], [6.968, 8.39, 23.477], [3.47, 0.701, 23.526], [9.151, 3.153, 15.803], [3.307, 4.354, 19.78], [5.989, 9.078, 15.097], [3.468, 4.513, 22.001], [10.468, 9.763, 22.004], [2.663, 7.867, 14.659], [0.733, 0.855, 15.717], [10.469, 3.14, 23.47], [6.967, 0.701, 23.53], [1.719, 3.103, 21.516], [6.788, 9.586, 19.892], [10.317, 7.49, 19.012], [3.469, 5.95, 23.528], [5.327, 9.157, 17.582], [8.717, 8.352, 21.519], [5.22, 0.377, 21.712], [9.522, 1.462, 16.668], [1.504, 4.953, 17.924], [5.217, 5.627, 21.712], [6.0, 4.081, 16.679], [6.968, 9.763, 22.006], [10.384, 6.073, 15.408], [1.72, 7.097, 23.099], [3.368, 5.7, 18.26], [6.391, 1.507, 16.229], [6.945, 10.065, 16.449], [8.717, 0.376, 21.716], [3.456, 9.62, 19.823], [5.219, 1.848, 23.099], [8.375, 8.622, 17.215], [8.718, 1.848, 23.101], [5.218, 7.098, 23.102], [6.967, 5.951, 23.526], [2.732, 2.182, 18.021], [2.553, 1.878, 16.132], [3.714, 6.367, 16.404], [10.469, 0.7, 23.526], [1.719, 1.85, 23.099], [10.461, 4.455, 19.968], [10.474, 9.856, 19.865], [1.628, 8.796, 19.261], [6.967, 4.514, 22.001], [8.409, 0.488, 18.114], [10.469, 4.514, 22.0], [1.25, 8.757, 17.227], [7.389, 4.537, 19.608], [7.608, 7.185, 19.265], [8.613, 9.106, 19.189], [1.721, 5.628, 21.709], [1.49, 9.386, 15.18], [3.464, 8.391, 23.471], [8.717, 3.102, 21.517], [6.854, 5.368, 17.948], [9.701, 5.553, 12.529], [0.151, 2.686, 17.884], [9.046, 6.78, 13.886], [4.316, 8.554, 15.846], [5.588, 8.467, 12.3], [4.568, 5.442, 13.918], [8.211, 8.727, 13.16], [2.992, 7.298, 19.224], [9.412, 10.268, 13.685], [8.94, 5.569, 17.568], [4.963, 4.001, 9.78], [2.863, 5.779, 14.748], [4.211, 2.506, 15.218], [3.178, 10.356, 15.815], [8.209, 2.141, 19.556], [6.189, 3.363, 14.041], [10.045, 7.569, 16.805], [4.654, 2.162, 12.542]]}, "structure_after_r2SCAN": {"cell_angstrom": [10.5, 10.5, 29.0], "elements": "Si O O O O O O O O O Si Si O Si O O O O O Si O O Si Si Si O O Si O O O O O Si Si Si Si O O O Si O Si O O Si O Si O O O O O O O Si Si O O Si O Si Si O O Si O O O O O Si Hf Hf O Hf Hf O O O Hf O Hf O O O O O O O O O O O Hf Hf O O O O O O O O O O O Hf O O O Hf O Hf Hf O Hf O O Hf O Hf Hf O O Hf O O Hf O O Hf Hf O Hf O O O Hf O Hf O O Hf O O Sc Sc O O O O Sc O Ag Sc O O Ag O Sc Sc", "tags": "010010000000111110100001100110100011110101010110101010110010011000011110111212122212222222211122112221121221121212111212122211122111212111121221111111111111111111", "positions_angstrom": [[1.001, 0.464, 6.467], [0.728, 9.277, 10.303], [0.733, 9.462, 5.841], [10.414, 1.648, 6.126], [2.804, 8.543, 11.732], [9.079, 9.995, 8.805], [3.467, 5.588, 7.68], [7.79, 6.24, 5.479], [2.524, 7.428, 5.854], [0.857, 7.606, 7.792], [3.625, 1.691, 6.931], [9.263, 5.832, 6.062], [1.5, 3.788, 15.225], [4.223, 9.32, 11.734], [6.056, 4.877, 11.798], [9.304, 1.484, 12.582], [7.642, 6.914, 11.544], [1.061, 4.887, 8.029], [0.855, 9.944, 12.988], [0.24, 6.236, 8.422], [2.949, 3.075, 7.418], [9.174, 3.035, 8.159], [0.988, 7.881, 6.19], [6.812, 5.818, 10.711], [1.832, 3.809, 11.345], [4.939, 6.402, 5.531], [7.831, 2.153, 6.101], [9.663, 2.169, 11.208], [0.117, 6.255, 10.017], [4.55, 7.909, 7.612], [4.94, 1.734, 10.563], [6.599, 3.22, 8.159], [0.977, 0.293, 8.073], [2.572, 4.368, 8.292], [5.469, 2.833, 15.453], [0.064, 10.39, 9.343], [0.256, 6.067, 11.628], [7.458, 9.318, 10.704], [10.41, 6.859, 5.47], [4.184, 0.113, 12.681], [3.802, 6.824, 6.646], [8.227, 2.538, 10.466], [9.294, 2.764, 6.535], [7.703, 4.899, 9.731], [5.089, 1.95, 6.263], [7.037, 8.385, 11.936], [2.639, 4.071, 9.886], [7.906, 3.385, 9.136], [2.749, 2.852, 12.204], [3.947, 0.714, 8.165], [9.886, 8.589, 14.844], [9.305, 6.053, 7.686], [10.467, 1.192, 10.222], [6.349, 5.993, 7.641], [1.691, 5.318, 12.007], [5.902, 4.969, 13.483], [7.565, 9.588, 9.135], [6.233, 4.165, 5.704], [0.383, 7.574, 12.225], [6.339, 5.727, 6.035], [6.504, 0.295, 8.909], [4.97, 0.549, 9.451], [1.232, 8.905, 11.808], [2.498, 0.951, 6.02], [7.126, 8.416, 8.116], [6.422, 2.822, 6.572], [9.533, 4.225, 5.81], [0.275, 3.398, 11.163], [5.759, 6.776, 9.865], [7.064, 5.868, 14.124], [4.507, 9.677, 10.171], [5.906, 7.376, 8.346], [1.299, 3.354, 19.025], [-0.197, 4.352, 16.198], [8.209, 0.295, 15.138], [8.376, 7.122, 22.847], [4.782, 8.394, 19.151], [1.372, 8.376, 21.263], [4.993, 6.433, 18.35], [1.375, 0.402, 21.457], [3.124, 9.789, 21.746], [4.874, 8.377, 21.265], [8.843, 5.961, 19.324], [10.128, 5.972, 23.27], [3.124, 3.166, 23.218], [8.375, 5.65, 21.461], [10.125, 8.412, 23.219], [4.873, 3.126, 21.261], [6.621, 3.164, 23.217], [6.624, 8.415, 23.222], [3.126, 0.726, 23.271], [8.86, 3.154, 15.591], [2.985, 4.374, 19.541], [5.715, 9.075, 14.885], [3.125, 4.537, 21.746], [10.125, 9.787, 21.749], [2.42, 7.857, 14.448], [0.428, 0.839, 15.482], [10.125, 3.164, 23.216], [6.624, 0.725, 23.276], [1.375, 3.127, 21.261], [6.454, 9.596, 19.644], [10.008, 7.492, 18.808], [3.125, 5.975, 23.274], [5.036, 9.152, 17.351], [8.374, 8.377, 21.265], [4.877, 0.401, 21.457], [9.222, 1.47, 16.465], [1.201, 4.968, 17.675], [4.874, 5.651, 21.458], [5.608, 4.092, 16.484], [6.624, 9.787, 21.751], [10.125, 6.091, 15.22], [1.376, 7.122, 22.845], [3.077, 5.704, 18.019], [6.102, 1.514, 16.085], [6.655, 10.057, 16.254], [8.374, 0.4, 21.462], [3.125, 9.642, 19.572], [4.875, 1.872, 22.845], [8.086, 8.64, 16.993], [8.374, 1.873, 22.846], [4.874, 7.122, 22.847], [6.623, 5.976, 23.271], [2.455, 2.261, 17.717], [2.25, 1.887, 15.862], [3.439, 6.338, 16.154], [10.125, 0.725, 23.272], [1.376, 1.874, 22.844], [10.137, 4.465, 19.702], [10.152, 9.871, 19.614], [1.317, 8.79, 19.063], [6.623, 4.538, 21.746], [8.095, 0.494, 17.903], [10.126, 4.538, 21.746], [0.984, 8.732, 17.031], [7.04, 4.557, 19.35], [7.293, 7.194, 18.996], [8.286, 9.119, 18.981], [1.377, 5.652, 21.454], [1.269, 9.364, 15.035], [3.121, 8.416, 23.216], [8.374, 3.126, 21.262], [6.548, 5.402, 17.693], [9.558, 5.453, 12.452], [-0.129, 2.671, 17.653], [8.845, 6.781, 13.717], [4.063, 8.514, 15.637], [5.449, 8.338, 12.179], [4.371, 5.391, 13.712], [8.006, 8.743, 13.141], [2.692, 7.3, 18.977], [9.253, 10.286, 13.596], [8.64, 5.571, 17.33], [4.961, 3.856, 9.878], [2.624, 5.764, 14.477], [3.97, 2.422, 14.91], [2.92, 10.361, 15.635], [7.77, 2.225, 19.252], [6.0, 3.334, 13.91], [9.765, 7.578, 16.62], [4.436, 2.005, 12.622]]}, "run_times": ["melt and quench of 2 cells with the learned potential PET-MAD, 64 runs (162 atoms): 1,986 to 4,595 s each on 4 vCPUs (AMD EPYC, Intel Xeon).", "r²SCAN relaxation, 125 runs (162 atoms): 136 to 668 s each on 16 vCPUs (AMD EPYC, Intel Xeon).", "HSE06 single point, 4 runs (162 atoms): 524 to 683 s each on 16 vCPUs (AMD EPYC)."]}